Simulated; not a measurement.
{"formula": "YTaB4", "space_group": "P6/mmm", "property": "phonon-limited electrical resistivity", "method": {"name": "Harmonic phonons and their coupling to the electrons by linear response in PBEsol, with spin–orbit coupling, and then the Boltzmann equation, whose result our own script scales to the converged plasma energy", "program": "dft", "known_error": "In our tests on 16 heavy metals it gave 0.6 to 1.3 times the measured resistivities, and typically 0.85 times."}, "notes": ["The mesh of phonons stands for a supercell 13 Å wide. The electrons' smearing of 0.4 eV, with which the phonons were calculated, can hide a weak charge-density wave. For the sums over the Fermi surface, the phonons and their coupling were interpolated onto a much denser mesh.", "The resistivity that is given without an axis is the inverse of the conductivity's mean over directions, the mean free path is a mean too, and the plasma energy a root mean square.", "In our tests on 19 superconductors, which were without spin–orbit coupling, λ in PBEsol missed the value inferred from experiment by a factor of 1.4 on average.", "It's in PBEsol since we don't run r²SCAN's linear response with spin–orbit coupling."], "caution": "Some of these results are doubtful; see the notes after them.", "values": {"resistivity_300K_microohm_cm": 8.5, "resistivity_by_axis_300K_microohm_cm": {"a": 7.1, "c": 14}, "resistivity_rise_300K_percent_per_K": 0.5, "resistivity_77K_microohm_cm": 0.63, "resistivity_of_8nm_wire_along_best_of_three_axes_300K_microohm_cm": 24, "current_weighted_mean_free_path_300K_nm": 25, "drude_lifetime_300K_fs": 30, "electronic_thermal_conductivity_by_wiedemann_franz_300K_W_per_m_K": 86, "plasma_energy_eV": 4.4, "plasma_energy_by_axis_eV": {"a": 4.7, "c": 3.5}, "root_mean_square_fermi_speed_1e6_m_per_s": 0.72, "states_of_both_spins_at_fermi_level_per_eV_per_atom": 0.14, "electron_phonon_coupling_lambda": 0.19, "transport_electron_phonon_coupling": 0.2, "phonon_energy_below_which_half_of_the_transport_coupling_lies_meV": 53, "phonon_energy_below_which_half_of_the_resistivity_at_77K_lies_meV": 21}, "structure": {"cell": {"a": 3.139, "c": 7.26}, "sites": [["Y", "1a", 0, 0, 0], ["Ta", "1b", 0, 0, 0.5], ["B", "4h", "1/3", "2/3", 0.2728]], "relaxed_in": "r²SCAN", "starting_structure": "a calculated one from the Open Quantum Materials Database"}, "ground_state": {"method": "r²SCAN", "program": "dft", "energy_above_hull_meV_per_atom": 0, "magnetic_order": "none"}, "notes_on_the_results": {"notes": ["The values aren't for the structure given, but for the one to which it relaxes again in PBEsol without spin–orbit coupling, where its volume is 1.8% smaller.", "In μΩ cm, the resistivity is 1207 times the transport coupling, λ_tr, over the square of the plasma energy in eV, times 0.73 for how fully 300 K excites the phonons, and times 0.94 for the rest: the current favours the states that scatter least, and the bands change within kT of the Fermi level. The rise with temperature and the value at 77 K are by Ziman's formula, which at 77 K lay 10 to 80% above the full Boltzmann equation in our tests.", "The wire is a square one along a, the best of three directions at right angles, whose walls scatter every electron diffusely. Wires in other directions may differ: in our two tests on cubic metals, they gave up to 7% more in NiAl, and about twice as much in ReO₃.", "The mean free path isn't scaled to the converged plasma energy, and its convergence with the mesh for the Fermi surface wasn't checked. With an eighth of the points on the mesh for the Fermi surface, the resistivity comes out within 1%, and changes by up to 2% along single directions, and the wire's differs by under 1%. The full mesh's density of states is within 3% of the converged one. The phonons' own mesh wasn't refined."]}, "run_times": {"this_property": ["PBEsol single point, 2 runs (6 atoms): 3 s (256 k-points) and 6 s (1,792 k-points) on 4 vCPUs.", "PBEsol relaxation (6 atoms, 720 k-points, 5 steps): 9 s on 4 vCPUs (Intel Xeon 6975P-C).", "PBEsol+SOC DFPT electron–phonon coupling with its ground state, Boltzmann resistivity and Eliashberg equations (6 atoms, 864 k-points, 32-point q-mesh, 10,976-point fine k- and q-mesh): 7.1 min on 60 vCPUs (Intel Xeon).", "Together these used 7.1 vCPU-hours."]}}